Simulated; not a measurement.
{"formula": "Sr2BiSbS5", "space_group": "Cmc2_1", "property": "spontaneous polarisation and its reversal", "method": {"name": "r²SCAN+rVV10, with a search for a non-polar structure from which the Berry phase could be followed, at 0 K", "program": "The DFT code, with our own scripts for that search", "known_error": "In our tests on eight crystals a second program repeated the reference's energy within about 4 meV per atom, but those references all had sound paths to their crystals, and lay less than 200 meV per atom above them."}, "notes": ["The reference was relaxed with its symmetry held, and is given with its own axes, origin and order of sites.", "The search went on to far references, which take a large shear, or a shift of over 1.2 Å for some atom or 0.56 Å as a root mean square.", "Of three far references that were found, DFT was given only the two that a learned potential, PET-OMat, chose after relaxing each itself. No value here is the potential's.", "References were sought only in the crystal's primitive cell. An antipolar order that needs a larger cell wasn't tried, and could lie far lower, even below the crystal.", "The values leave out spin–orbit coupling.", "The remaining notes are on the crystal's structure and ground state.", "Without spin–orbit coupling, the gap in r²SCAN+rVV10 of a compound of Pb, Bi or Po can be far wider than the real one, as it is in PbTe and Bi₂Te₃.", "With spin–orbit coupling a gap in r²SCAN+rVV10 is usually too narrow, so it needn't be nearer the real one than the gap without."], "values": {"spontaneous_polarisation_μC_per_cm2": null, "switching_barrier_upper_bound_meV_per_atom": null, "polar_well_depth_upper_bound_meV_per_atom": 36.6, "ideal_switching_field_upper_bound_MV_per_cm": null, "reference_energy_above_the_crystal_meV_per_atom": 36.6, "reference_structure": {"space_group": "Cmcm", "cell": {"a": 4.195, "b": 19.508, "c": 11.192}, "sites": [["Sr", "8f", 0, 0.3734, 0.0336], ["Bi", "4c", 0, 0.7271, 0.25], ["Sb", "4c", 0, 0.0074, 0.25], ["S", "4a", 0, 0, 0], ["S", "4c", 0, 0.5832, 0.25], ["S", "4c", 0, 0.8691, 0.25], ["S", "8f", 0, 0.211, 0.0883]]}}, "structure": {"cell": {"a": 4.147, "b": 17.727, "c": 12.63}, "sites": [["Sr", "4a", 0, 0.1025, 0], ["Sr", "4a", 0, 0.1311, 0.3708], ["Bi", "4a", 0, 0.2191, 0.6499], ["Sb", "4a", 0, 0.4588, 0.223], ["S", "4a", 0, 0.0639, 0.5995], ["S", "4a", 0, 0.2718, 1.0013], ["S", "4a", 0, 0.3262, 0.3035], ["S", "4a", 0, 0.3697, 0.6827], ["S", "4a", 0, 0.4937, 0.9157]], "relaxed_in": "r²SCAN+rVV10", "starting_structure": "a calculated one from the Alexandria database"}, "ground_state": {"method": "r²SCAN+rVV10", "program": "dft", "energy_above_hull_meV_per_atom": 102, "magnetic_order": "none"}, "notes_on_the_results": {"notes": ["No polarisation or barrier is given. The reference is a non-polar structure halfway to the reversed crystal, but it has no gap, or one under 0.15 eV, in r²SCAN+rVV10 (whose gaps are usually too narrow). Each atom is taken straight to a nearby place of its kind in the reversed copy, so routes on which a group turns far, and most on which layers slide, aren't tried.", "A far one, in space group Cccm, lies 105 meV per atom above the crystal. It gives no polarisation, since it has no gap, or one under 0.15 eV, in r²SCAN+rVV10 (whose gaps are usually too narrow).", "A far one, in space group C2/c, lies 136 meV per atom above the crystal. It gives no polarisation, since it has no gap, or one under 0.15 eV, in r²SCAN+rVV10 (whose gaps are usually too narrow).", "The remaining notes are on the crystal's structure and ground state.", "Spin–orbit coupling takes the ground state's density of states at the Fermi level from 0.00 to 0.02 per eV per atom."]}, "run_times": {"this_property": ["r²SCAN+rVV10 relaxation, 8 runs (18 atoms): from 8 s (80 k-points, 3 steps) to 52 s (81 k-points, 12 steps) on 16 vCPUs, summing to 3.5 min.", "r²SCAN+rVV10 single point, 2 runs (18 atoms, 240 k-points): 9 to 26 s each on 16 vCPUs.", "r²SCAN+rVV10 single point with band energies, 2 runs (18 atoms, 120 k-points): 7 s (bands at 22 k-points) and 16 s (bands at 119 k-points) on 16 vCPUs (AMD EPYC).", "The learned potential PET-OMat, screening of polarisation-switching paths (18 atoms, 3 paths): 19 s on 4 vCPUs (AMD EPYC).", "Together these used 73 vCPU-minutes."]}}